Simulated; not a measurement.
{"formula": "BaMgSiO4", "space_group": "P6_3", "property": "elastic stiffness", "method": {"name": "r²SCAN, from the stresses under strains of about 1% with the atoms relaxed, at 0 K", "program": "dft", "known_error": "In our tests of r²SCAN on semiconductors and insulators without moments, the bulk modulus was typically 6% from the measured one (167 crystals), and the shear modulus 4%, mostly too high (57)."}, "notes": ["The constants are the independent ones, in Voigt's notation, with x along a and y in the plane of a and b.", "The first three moduli are a polycrystal's, as Hill's means of Reuss's and Voigt's bounds, and they give the sound speeds and the Debye temperature. The hydrostatic bulk modulus is a single crystal's, in the limit of zero pressure. The minimum conductivity is Cahill's estimate of what vibrations alone would carry in the same solid fully disordered, at high temperature, and isn't the crystal's.", "An elastically stable crystal can still have unstable vibrations.", "The remaining notes are on the crystal's structure and ground state.", "The gap in r²SCAN is typically 20 to 30% too narrow, by our tests."], "structure": {"cell": {"a": 9.128, "c": 8.757}, "sites": [["Ba", "2a", 0, 0, 0], ["Ba", "2b", "1/3", "2/3", 0.0172], ["Ba", "2b", "1/3", "2/3", 0.5247], ["Mg", "6c", 0.0124, 0.3317, 0.2132], ["Si", "6c", 0.0116, 0.3398, 0.8179], ["O", "6c", 0.0619, 0.3498, 0.9982], ["O", "6c", 0.0908, 0.236, 0.7326], ["O", "6c", 0.0939, 0.5343, 0.7568], ["O", "6c", 0.194, 0.7632, 0.3005]], "relaxed_in": "r²SCAN", "starting_structure": "a calculated one from the Materials Project"}, "values": {"bulk_modulus_GPa": 78.1, "shear_modulus_GPa": 35.6, "young_modulus_GPa": 92.8, "poisson_ratio": 0.3, "elastically_stable": true, "elastic_constants_GPa": {"C11": 128, "C12": 65.5, "C13": 48.8, "C33": 123, "C44": 38.1}, "density_g_per_cm3": 4.0, "hydrostatic_bulk_modulus_GPa": 77.9, "bulk_modulus_bounds_GPa": [77.9, 78.4], "shear_modulus_bounds_GPa": [35.4, 35.9], "universal_anisotropy_index": 0.07, "bulk_over_shear_modulus": 2.19, "young_moduli_along_x_y_z_GPa": [89.0, 89.0, 98.4], "linear_compressibilities_along_x_y_z_per_TPa": [3.9, 3.9, 5.04], "longitudinal_sound_speed_km_per_s": 5.6, "transverse_sound_speed_km_per_s": 2.98, "mean_sound_speed_km_per_s": 3.33, "debye_temperature_K": 402, "minimum_lattice_thermal_conductivity_W_per_m_K": 1.1}, "ground_state": {"method": "r²SCAN", "program": "dft", "energy_above_hull_meV_per_atom": 22, "magnetic_order": "none"}, "run_times": {"this_property": ["r²SCAN relaxation in a fixed cell for the elastic constants, 5 runs (42 atoms, 4×4×4 k-mesh): from 40 s (3 steps) to 3.0 min (6 steps) on 16 vCPUs (AMD EPYC), summing to 8.3 min."]}}